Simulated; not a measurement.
{"formula": "La3RhIrPdSn3", "space_group": "P-6", "property": "electric field gradients and quadrupole couplings", "method": {"name": "r²SCAN", "program": "our DFT code", "known_error": "These runs use's own PAW data, which differ from the ground state's."}, "notes": ["The gradients are for atoms at rest. Vzz is the tensor's principal value of largest size. A coupling is the size of eQVzz/h, for the isotope's tabulated quadrupole moment Q (Stone, IAEA, INDC(NDS)-0833, 2021).", "Spin–orbit coupling is left out, which can move the gradients at and beside Ir and Sn. In our tests it moved some heavy elements' by next to nothing, and Bi's in Bi₂Se₃ by over half."], "caution": "Some of these results are doubtful; see the notes after them.", "structure": {"cell": {"a": 7.6, "c": 4.21}, "sites": [["La", "3j", 0.0097, 0.4207, 0], ["Rh", "1a", 0, 0, 0], ["Ir", "1d", "1/3", "2/3", 0.5], ["Pd", "1f", "2/3", "1/3", 0.5], ["Sn", "3k", 0.0002, 0.7562, 0.5]], "relaxed_in": "r²SCAN", "starting_structure": "a calculated one from the Open Quantum Materials Database"}, "values": {"sites": {"La": {"Vzz_1e21_V_per_m2": 7.83, "asymmetry": 0.99, "isotope": "139La", "quadrupole_coupling_size_MHz": 39.0, "highest_NQR_line_MHz": 7.47}, "Rh": {"Vzz_1e21_V_per_m2": 1.28, "asymmetry": 0.0}, "Ir": {"Vzz_1e21_V_per_m2": 47.1, "asymmetry": 0.0, "Vzz_axis": "along c", "isotope": "191Ir", "quadrupole_coupling_size_MHz": 929, "highest_NQR_line_MHz": 464}, "Pd": {"Vzz_1e21_V_per_m2": 18.2, "asymmetry": 0.0, "isotope": "105Pd", "quadrupole_coupling_size_MHz": 290, "highest_NQR_line_MHz": 87.0}, "Sn": {"Vzz_1e21_V_per_m2": 9.86, "asymmetry": 0.97}}}, "ground_state": {"method": "r²SCAN", "program": "our DFT code", "energy_above_hull_meV_per_atom": 0, "magnetic_order": "none"}, "notes_on_the_results": {"notes": ["By Löwdin's projections in our DFT code, Ir's d orbitals hold 8.13 electrons, and dxy + dx²−y² − (dxz + dyz)/2 − dz² is +0.02, with z along the axis of Vzz. These counts move charge from anions to cations, so they compare only between sites with like neighbours, and to about 0.03 electron. A positive imbalance makes Vzz more positive, but uneven p orbitals, which aren't counted, often outweigh it.", "The gradient at Pd is what is left of large parts that cancel. In our repeats of gradients over 0.3 × 10²¹ V/m² that passed our other checks, our DFT code's and VASP's sizes differed by over a quarter at 3 of 36 sites of Pd.", "The gradient at Ir is less sure than the known error says.", "At La, Rh, Pd and Sn, a coarser mesh of k-points may change the gradient by up to a quarter, or by 0.04 × 10²¹ V/m² where it is small.", "Where the asymmetry is near 1, Vzz's sign and axis say little."]}, "run_times": {"this_property": ["Our DFT code, r²SCAN single point with electric field gradients (9 atoms, 2,420 k-points): 2.7 min on 4 vCPUs (Intel Xeon).", "Our DFT code, r²SCAN single point with electric field gradients on a coarser k-mesh as a check (9 atoms, 1,125 k-points): 2.3 min on 4 vCPUs (Intel Xeon).", "Our DFT code, r²SCAN single point (9 atoms, 588 k-points): 53 s on 4 vCPUs (AMD EPYC).", "Together these used 23 vCPU-minutes."]}}